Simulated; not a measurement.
{"subject": "Segregation of F as an interstitial to the coincidence interface of Si-terminated CoSi2(111) with Ti(0001)", "series": ["Guests as interstitials at the coincidence interface of Si-terminated CoSi2(111) with Ti(0001), in which the guest changes", "F as an interstitial at the interfaces of CoSi2 (fluorite), in which the other material or the faces that meet changes"], "method": "Plane-wave PAW r²SCAN, at a cutoff of 570 eV, with no spin–orbit coupling, zero-point energy or entropy. The periodic cell has 153 sites and one guest for every 0.86 nm² of the interface, 9.9 Å from its images. Its size is fixed, and its second interface, whose atoms are held, is 15.2 Å away across the CoSi2. The learned potential PET-MAD proposed forms at the interface from 66 starts. r²SCAN relaxed 5 of those forms, mostly the likeliest to be lowest. The perfect crystal, in a cell of 96 sites, was searched likewise. The potential also started the guest on the host's sites, with that atom pushed into a hole or onto the face, and in further holes. Forms that DFT found lower from those are included. Throughout, the perfect crystal included, the guest is an added atom. It may prefer another sort of site, which isn't compared here. A guest beside a vacancy wasn't tried, and a large one may lie lower there. Nor was it tried on the sites of the Ti or inside that, where it may lie lower. Relaxations ran to 0.015 eV/Å, looser than the program's default, on 4 k-points with a Gaussian smearing of 0.25 eV. Each energy is a single point on 30 k-points, at a smearing of 0.15 eV, with a search for lower electronic states, extrapolated to no smearing. In those the program solves a few k-points and interpolates to the rest, which isn't its default, and the search's trials take a coarser mesh. The other cells' meshes are about as dense. The other methods are such single points on r²SCAN's lowest structures, scaled to their own volume of CoSi2: PBEsol (510 eV, lengths × 0.9993) and RPBE (510 eV, lengths × 1.0144). Neighbours are an element's atoms up to 1.25 times as far as its nearest. A Bader charge is left out where the program warned that the basins are ill-defined. A segregation energy is a form's energy less that of the guest's lowest form in the perfect crystal, so a negative one means that the interface binds it. The perfect crystal's lowest form was also relaxed in r²SCAN in a cell of 324 sites. That changes its lowest energy by -0.10 eV in r²SCAN, and the segregation energies count from there. PBEsol and RPBE take r²SCAN's change. Whether the guest would dissolve or precipitate isn't tested.", "known_errors": "In our tests on 6 cases at interfaces, twice the area moved the lowest segregation energy by 0.04 eV on average (8% of the mean size, and at most 0.11 eV), and the change in the work of separation by 0.07 eV on average (8% of the mean size, and at most 0.18 eV). Harder searches on other potentials found a form over 0.05 eV lower, in the bulk or at the interface, in none of 20 random cases, and on the faces in 4 of 20. None of those tests had a compound wire or SiO2. An added guest in a conducting compound has many forms. ", "lab_check": "Too few measurements could be compared to pass or fail our segregation energies at interfaces. Against the only one, a loosely measured enthalpy at Al's interface with Al₂O₃, r²SCAN bound the guest too weakly, by 57% of the measured size.", "clean_interface": {"method": "r²SCAN", "surface_cells_of_wire_and_partner": [7, 12], "angle_between_their_shortest_lattice_vectors_deg": 10.9, "wire_strain_percent": 0, "partner_principal_strains_percent": [-2.2, -2.2], "wire_thickness_A": 15.2, "partner_thickness_A": 9.3, "wire_atoms_in_a_full_layer": 21, "wire_atoms_added_at_the_interface": 0, "wires_outer_layers": [{"atoms": 21, "spacing_from_the_partners_first_layer_A": 2.54}], "pairs_across_the_interface": {"Co-Ti": {"shortest_A": 2.64, "within_3.43_A": {"pairs_per_nm2": 22.2, "mean_A": 2.83}}, "Si-Ti": {"shortest_A": 2.46, "within_3.25_A": {"pairs_per_nm2": 37.4, "mean_A": 2.69}}}, "a_layer_of_the_wire": "It has 3 planes, over which its values are means. The outermost plane is 1.81 Å from the partner's first layer.", "work_of_separation_J_m2": 4.07, "work_of_parting_one_layer_within_the_wire_J_m2": 3.36, "partner": "Every layer of it has distorted, by 0.51 to 0.93 Å.", "doubts": ["Some of these results are doubtful; see the notes after them."], "found_by": "learned potentials' searches over translations and the number of the wire's formula units, with the lowest forms relaxed in r²SCAN. The orientation and termination were chosen, and the interface was kept sharp.", "notes_on_the_results": {"doubts": ["It has an electronic state 0.18 eV a cell below the one in which it was relaxed."]}}, "doubts": ["Some of these results are doubtful; see the notes after them."], "in_the_perfect_crystal": [{"form": "near a site of Co, whose atom it has pushed into a hole", "r²SCAN": {"site_without_the_guest": {"neighbours": "8 Si at a mean 2.30 Å", "Voronoi_volume_A3": 10.6}, "guest_to_the_pushed_atom_A": 3.18, "guest_off_that_site_A": 0.95, "guest_to_neighbours_A": {"Si": [1.85, 1.86]}, "guest_Voronoi_volume_A3": 13.8, "largest_move_of_the_host_but_for_the_pushed_atom_A": 0.26, "guest_Bader_charge_e": -0.99, "guest_Hirshfeld_moment_muB": 0.0}, "PBEsol": {"guest_Hirshfeld_moment_muB": 0.0}, "RPBE": {"guest_Hirshfeld_moment_muB": 0.0}}, {"form": "interstitial", "r²SCAN": {"nearest_site_of_the_clean_cell_A": 1.36, "guest_to_neighbours_A": {"Si": [1.79, 1.79], "Co": [1.9]}, "guest_Voronoi_volume_A3": 11.8, "largest_move_of_the_host_A": 0.53, "guest_Bader_charge_e": -0.97, "guest_Hirshfeld_moment_muB": 0.0, "above_the_lowest_eV": 1.11}}], "at_the_interface": [{"form": "interstitial, 1.6 Å from the plane, towards the Ti", "such_places_per_nm2": 3.5, "r²SCAN": {"nearest_site_of_the_clean_cell_A": 1.29, "guest_to_neighbours_A": {"Ti": [2.21, 2.23, 2.23, 2.24, 2.25, 2.31]}, "guest_Voronoi_volume_A3": 11.5, "largest_move_of_the_host_A": 1.03, "guest_Hirshfeld_moment_muB": 0.01, "segregation_energy_eV": -3.35}, "PBEsol": {"guest_Hirshfeld_moment_muB": 0.0}, "RPBE": {"guest_Hirshfeld_moment_muB": 0.0}}, {"form": "interstitial, 1.2 Å from the plane, towards the Ti", "such_places_per_nm2": 3.5, "r²SCAN": {"nearest_site_of_the_clean_cell_A": 1.64, "guest_to_neighbours_A": {"Ti": [1.96, 1.99, 1.99, 2.09]}, "guest_Voronoi_volume_A3": 11.5, "largest_move_of_the_host_A": 0.58, "guest_Hirshfeld_moment_muB": 0.0, "segregation_energy_eV": -3.02}}, {"form": "interstitial, 1.4 Å from the plane, towards the Ti", "such_places_per_nm2": 3.5, "r²SCAN": {"nearest_site_of_the_clean_cell_A": 1.38, "guest_to_neighbours_A": {"Ti": [2.03, 2.03, 2.06, 2.12, 2.29]}, "guest_Voronoi_volume_A3": 11.0, "largest_move_of_the_host_A": 0.67, "guest_Bader_charge_e": -0.88, "guest_Hirshfeld_moment_muB": 0.01, "segregation_energy_eV": -2.47}}, {"form": "interstitial, 1.2 Å from the plane, towards the Ti", "such_places_per_nm2": 3.5, "r²SCAN": {"nearest_site_of_the_clean_cell_A": 1.53, "guest_to_neighbours_A": {"Ti": [1.99, 1.99, 2.12, 2.22], "Si": [2.54]}, "guest_Voronoi_volume_A3": 11.8, "largest_move_of_the_host_A": 0.61, "guest_Hirshfeld_moment_muB": 0.0, "segregation_energy_eV": -2.4}}], "lowest_form": {"segregation_energy_eV": {"r²SCAN": -3.35, "PBEsol": -3.12, "RPBE": -2.87}, "agreement": "The methods agree on the sign. In r²SCAN, PBEsol and RPBE the interface binds the guest. They span 0.48 eV, or 14% of the largest."}, "cohesion": {"method": "The cell is parted between its two materials by 13 Å of vacuum, with a dipole correction, and relaxed. The change in the work of separation is the guest's energy on the faces less that in its lowest form at the interface (Rice and Wang's measure), so a positive one strengthens it and a negative one embrittles it. This is ideal brittle parting, with no plasticity, and it matters only as far as the guest gathers there. r²SCAN relaxed 5 of the potential's forms on the faces. The two materials stay joined at the cell's second interface.", "lab_check": "This sort missed its lab check, of the sign of a guest's effect on adhesion. With the guest in the lowest form that counted on either face, r²SCAN (in some cases r²SCAN+rVV10) had the right sign in 12 of 13 cases where it lowers a measured adhesion, and in 6 of 11 where it raises one (3 of 11 before we found values on oxides' faces unsound, and stopped counting them). With the guest kept on the wire's face those were 9 of 13 and 9 of 11. Most of the measurements are loose, and a bare face can be far more reactive than a real one.", "doubts": ["Some of these results are doubtful; see the notes after them."], "with_the_guest_on_the_face_of_the_wire": {"form": "added, 1.7 Å beyond the outermost plane of the face of CoSi2", "r²SCAN": {"guest_to_neighbours_A": {"Si": [1.61]}, "largest_move_of_the_host_A": 0.06, "guest_Hirshfeld_moment_muB": 0.0, "change_in_work_function_eV": 0.23, "segregation_energy_eV": -3.16}, "PBEsol": {"guest_Hirshfeld_moment_muB": 0.0}, "RPBE": {"guest_Hirshfeld_moment_muB": 0.0}}, "with_the_guest_on_the_face_of_the_other_material": {"form": "added, 1.3 Å beyond the outermost plane of the face of Ti", "r²SCAN": {"guest_to_neighbours_A": {"Ti": [2.07, 2.08, 2.1]}, "largest_move_of_the_host_A": 0.17, "guest_Hirshfeld_moment_muB": 0.06, "change_in_work_function_eV": -0.04, "segregation_energy_eV": -4.96}, "PBEsol": {"guest_Hirshfeld_moment_muB": 0.01}, "RPBE": {"guest_Hirshfeld_moment_muB": 0.03}, "change_in_work_of_separation_eV_per_guest": {"r²SCAN": -1.61, "PBEsol": -1.8, "RPBE": -1.94}}, "notes_on_the_results": {"doubts": ["In r²SCAN, PBEsol and RPBE, on the faces, the cell without the guest is magnetic, and the guest can change its moments.", "The clean CoSi2 parts more easily within itself, so this isn't where the joint would break, and its own atoms may also gain by staying on the other face."]}}, "structure": {"about": "The lowest form at the interface, relaxed in r²SCAN, in Å, from the guest outwards. The interface is normal to z.", "cell": [[9.396, 3.255, 0.0], [-7.517, 6.51, 0.0], [0.0, 0.0, 24.549]], "atoms": "F 0.00 0.00 0.00; Ti -1.51 1.08 -1.20; Ti 1.35 -1.07 1.41; Ti 0.39 1.55 1.55; Ti 1.50 1.03 -1.31; Ti -0.11 -1.90 -1.21; Ti -1.67 -0.90 1.33; Co 0.00 0.05 -3.30; Si 1.90 -1.08 -2.58; Si -1.90 -0.92 -2.72; Ti 0.59 3.49 -0.73; Si -0.06 2.25 -2.85; Ti -2.53 1.94 1.73; Ti -0.15 -3.40 1.34; Ti 2.46 -2.76 -0.45; Ti 3.76 -0.45 -0.55; Ti -3.79 0.66 -0.27; Ti -1.08 0.76 3.70; Ti 3.50 1.97 0.28; Ti 3.14 1.09 2.55; Ti -0.18 -1.89 3.74; Ti -3.60 -1.97 -1.28; Ti -2.29 3.66 -0.50; Ti -0.64 4.01 1.77; Ti 1.74 0.08 4.15; Ti 2.04 3.68 1.72; Si -0.08 -2.12 -4.06; Si 1.86 1.18 -4.08; Si -1.98 1.20 -4.05; Co 1.69 -3.23 -3.06; Co 3.70 0.14 -3.13; Ti 4.16 -1.71 1.82; Co -2.02 -3.09 -3.17; Co -3.83 0.17 -3.05; Si -0.32 -4.26 -2.44; Si 3.65 2.28 -2.39; Co 1.81 3.34 -3.18; Co -1.93 3.32 -3.16; Ti -4.47 -0.18 2.31; Si -3.84 2.32 -2.33; Ti 2.53 -2.50 3.73; Ti 0.78 2.88 4.21; Ti -2.95 -1.31 4.08; Si -0.08 0.11 -5.58; Ti -2.02 -3.93 3.62; Ti -2.09 3.45 4.05; Si 3.68 -2.11 -3.96; Ti -5.18 2.26 1.73; Si -3.89 -2.01 -4.02; Ti 5.74 0.52 1.59; Ti -3.88 1.39 4.40; Si -0.10 4.49 -4.04; Si 5.56 -1.04 -2.48; Ti -1.05 -0.64 6.14; Ti -6.09 1.26 -1.08; Ti 4.63 -0.33 4.30; Si 1.78 -3.16 -5.45; Ti 1.48 -1.86 6.14; Si 3.68 0.12 -5.50; Co -0.08 -2.08 -6.30; Si -1.98 -3.12 -5.52; Ti 0.99 1.05 6.49; Co 1.80 1.21 -6.32; Si -3.87 0.14 -5.47; Ti 3.60 2.41 5.11; Co -1.98 1.21 -6.28; Si 1.79 3.38 -5.51; Si -1.98 3.38 -5.52; Ti -1.84 1.91 6.30; Si -5.71 1.19 -3.99; Ti -0.84 -3.43 6.14; Ti 7.22 -0.67 -0.38; Si 1.79 -0.97 -7.05; Si -1.97 -0.96 -7.05; Si -0.10 2.30 -7.06; Co 3.65 -2.05 -6.23; Co -3.86 -2.03 -6.26; Co -0.10 4.47 -6.28; Ti -3.32 -2.51 6.49; Ti 4.08 -2.45 6.30; Ti 3.55 0.24 7.10; Ti -3.90 0.11 7.10; Ti 1.82 3.49 7.10; Ti -6.85 1.81 4.05; Si -0.09 -4.23 -7.05; Si 3.67 2.31 -7.06; Si -3.86 2.30 -7.05; Co -5.72 1.21 -6.26; Si 1.64 -0.77 8.43; Si -0.21 2.41 8.37; Si -2.06 -1.04 8.43; Ti -5.60 2.04 6.49; Si -0.11 -2.03 -8.60; Si 1.77 1.24 -8.61; Si -1.99 1.23 -8.59; Si 5.53 -0.95 -7.04; Co -0.14 -1.98 8.97; Co -2.00 1.19 8.96; Co 1.72 1.38 9.06; Si 0.02 -4.11 8.43; Ti 6.74 -2.14 6.30; Si 3.62 2.36 8.46; Si -3.82 2.40 8.37; Si 3.65 -2.03 -8.56; Co 1.77 -0.94 -9.34; Co -1.99 -0.94 -9.34; Si -3.87 -2.02 -8.57; Co -0.12 2.32 -9.36; Si -0.11 4.49 -8.59; Co 3.54 -1.94 8.96; Si -0.14 0.21 9.88; Si 5.49 -0.98 8.37; Co -3.97 -2.05 9.06; Si -0.11 0.15 -10.11; Co -0.11 -4.20 -9.34; Co 3.65 2.32 -9.35; Co -3.86 2.32 -9.35; Si -5.74 1.23 -8.57; Si 1.75 -3.07 9.88; Si 3.56 0.18 9.91; Si -2.02 -3.07 9.88; Si -2.02 3.45 9.81; Si -3.85 0.15 9.91; Si 1.76 3.51 9.91; Si 1.77 -3.10 -10.11; Si 3.65 0.15 -10.11; Si -1.99 -3.11 -10.11; Co -5.67 1.25 9.06; Si 1.77 3.41 -10.11; Si -3.86 0.15 -10.11; Si -1.99 3.41 -10.14; Co 5.52 -0.94 -9.34; Si -0.13 -1.99 11.34; Si -2.00 1.25 11.34; Si 1.74 1.28 11.38; Si 1.74 -0.92 -11.64; Co 7.45 -1.92 8.96; Si -1.99 -0.92 -11.63; Si -0.13 2.35 -11.65; Si 3.62 -1.99 11.34; Co -0.13 0.17 12.14; Si -3.89 -2.01 11.38; Si -0.12 -4.16 -11.64; Si 3.64 2.34 -11.64; Si -3.88 2.35 -11.65; Co 1.75 -3.07 12.14; Co 3.62 0.16 12.15; Co -2.00 -3.08 12.14; Co -2.01 3.43 12.07; Co -3.86 0.17 12.15; Co 1.75 3.45 12.15; Si -5.74 1.27 11.38; Si 5.51 -0.92 -11.65; Si 7.40 -1.98 11.34"}, "notes_on_the_results": {"doubts": ["In its lowest form at the interface the guest has slipped into or just under the first layer of the Ti, and deeper places there may be lower still.", "In r²SCAN, at the interface, the cell without the guest is magnetic, which may be an artefact."]}, "run_times": ["relaxations with the learned potential PET-MAD, which propose the guest's sites, 4 runs (96 to 153 atoms): 121 to 762 s each on 16 vCPUs (AMD EPYC).", "r²SCAN relaxation, 18 runs (96 to 154 atoms): 46 to 2,415 s each on 8 vCPUs (AMD EPYC, Intel Xeon).", "r²SCAN single point, with a search for lower electronic states, in the DFT code, 5 runs (96 to 97 atoms): 453 to 633 s each on 8 vCPUs (AMD EPYC, Intel Xeon).", "PBEsol stresses of the perfect crystal, for its lattice, in the DFT code (3 atoms): 6 s on 16 vCPUs (AMD EPYC).", "PBEsol single point, with a search for lower electronic states, in the DFT code, 2 runs (96 to 97 atoms): 263 to 292 s each on 8 vCPUs (AMD EPYC).", "RPBE stresses of the perfect crystal, for its lattice, in the DFT code (3 atoms): 6 s on 16 vCPUs (AMD EPYC).", "RPBE single point, with a search for lower electronic states, in the DFT code, 2 runs (96 to 97 atoms): 343 to 434 s each on 8 vCPUs (AMD EPYC).", "r²SCAN single point, with a search for lower electronic states, in the DFT code (153 atoms): 9,986 s on 16 vCPUs (Intel Xeon).", "r²SCAN single point, with a search for lower electronic states, in the DFT code, 10 runs (153 to 325 atoms): 65 to 241 s each on one H100.", "PBEsol single point, with a search for lower electronic states, in the DFT code, 6 runs (153 to 154 atoms): 22 to 57 s each on one H100.", "RPBE single point, with a search for lower electronic states, in the DFT code, 6 runs (153 to 154 atoms): 29 to 51 s each on one H100.", "r²SCAN relaxation, 8 runs (153 to 325 atoms): 18 to 48 s each on one H100."]}